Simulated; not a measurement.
{"formula": "TaFe2Pd8", "space_group": "C2/m", "property": "relaxed structure and formation energy", "method": {"name": "r²SCAN", "program": "dft", "known_error": "On magnetic metals in our tests, it missed measured formation enthalpies by 0.08 eV per atom and volumes by 2% on average. Its competing phases and elements may have used any of our builds. Put on one zero, their energies agreed within 0.13 meV per atom in nine of ten, but about one magnetic run in fifty ended in another state."}, "notes": ["A learned potential took the relaxation's first steps, and DFT finished it. No distortion of lower symmetry was looked for, except any that an order of spins or orbitals brings, so the crystal may be unstable against one.", "The values with spin–orbit coupling rest on a further run, with no atom moved and the spins started along c. All the others leave it out.", "The hull is built from a list of measured and predicted phases of these elements, in the same method. Most of those were relaxed by a learned potential and then loosely by DFT, which in a few left the potential's cell as it was.", "In our tests the cohesive energies of 22 transition metals missed by 0.4 eV per atom on average, and a compound carries its elements' errors in proportion.", "The states at the Fermi level are averaged over about 0.1 eV.", "A label such as Pd1 counts that element's sites, in the structure's order.", "The formation energy is relative to bcc Ta, ferromagnetic bcc Fe and fcc Pd (ferromagnetic in r²SCAN, unlike the real metal; the moments lower that metal by about 10 meV per Pd atom).", "Our list of phases has no other structure of this formula, so none was compared.", "r²SCAN puts the magnetic metals Cr, Fe and Co too low in energy beside many of their compounds, so one that has been made can seem unstable, most of all where that element is among its competing phases. In our tests, the formation energies of CoSb, Co₂P, Zr₂Co, HfCo₂, FeGe, FeSi and Cr₃Si lay about 0.1 to 0.2 eV per atom above measured ones, but those of Pt's alloys with Cr or Fe (CrPt₃, FePt, FePt₃ and Fe₃Pt) lay about as far below.", "r²SCAN can give a metal moments that are too large, or that the real one lacks, and can choose the wrong order."], "structure": {"cell": {"a": 13.829, "b": 3.947, "c": 6.235, "beta": 108.06}, "sites": [["Ta", "2a", 0, 0, 0], ["Fe", "4i", 0.2796, 0, 0.3519], ["Pd", "4i", 0.1034, 0, 0.4548], ["Pd", "4i", 0.1806, 0, 0.9189], ["Pd", "4i", 0.3581, 0, 0.8076], ["Pd", "4i", 0.4575, 0, 0.2694]], "relaxed_in": "r²SCAN", "before_relaxation": {"source": "a calculated one from the Alexandria database", "space_group": "C2/m", "cell": {"a": 14.016, "b": 3.958, "c": 6.222, "beta": 106.89}, "sites": [["Ta", "2a", 0, 0, 0], ["Fe", "4i", 0.2768, 0, 0.358], ["Pd", "4i", 0.0999, 0, 0.4539], ["Pd", "4i", 0.1815, 0, 0.9172], ["Pd", "4i", 0.3595, 0, 0.8086], ["Pd", "4i", 0.4557, 0, 0.2688]]}}, "values": {"formation_energy_eV_per_atom": -0.258, "energy_above_hull_meV_per_atom": 38, "cohesive_energy_eV_per_atom": 4.81, "band_gap_eV": 0.0, "states_at_fermi_level_per_eV_per_atom": 0.54, "unenhanced_sommerfeld_coefficient_mJ_per_K2_per_mol_of_atoms": 1.26, "density_g_per_cm3": 11.74, "volume_Å3_per_atom": 14.71, "magnetic_order": "ferromagnetic", "kind_of_order_is_decided_in_this_method": true, "net_moment_μB_per_formula_unit": 7.58, "formation_energy_with_spin_orbit_eV_per_atom": -0.256, "band_gap_with_spin_orbit_eV": 0.0, "states_at_fermi_level_with_spin_orbit_per_eV_per_atom": 0.54, "dimensions_of_bonding": 3, "is_polar": false, "nearest_neighbours_Å": {"Fe–Pd": 2.6, "Ta–Pd": 2.7}, "neighbours": {"Ta": "12 Pd at 2.70 to 2.78 Å [cuboctahedron]", "Fe": "10 Pd at 2.60 to 2.76 Å and 2 Fe at 2.98 Å [cuboctahedron]", "Pd1": "3 Fe (2 at 2.60 and 1 at 2.71 Å), 8 Pd at 2.72 to 3.08 Å and 1 Ta at 2.75 Å", "Pd2": "3 Fe (1 at 2.62 and 2 at 2.76 Å), 1 Ta at 2.70 Å and 8 Pd at 2.72 to 2.77 Å [cuboctahedron]", "Pd3": "3 Fe at 2.71 Å, 7 Pd at 2.72 to 2.78 Å and 2 Ta at 2.78 Å [cuboctahedron]", "Pd4": "1 Fe at 2.66 Å, 9 Pd at 2.74 to 2.91 Å and 2 Ta at 2.77 Å [cuboctahedron]"}, "shortest_distances_of_other_pairs_Å": {"Ta–Fe": 3.81, "Ta–Ta": 3.95}, "lowest_mixture_of_other_formulas": [{"formula": "TaFePd6", "space_group": "P4/mmm", "share_of_atoms": 0.727, "formation_energy_eV_per_atom": -0.346, "structure_is_from": "Alexandria"}, {"formula": "FePd2", "space_group": "I4/mmm", "share_of_atoms": 0.273, "formation_energy_eV_per_atom": -0.161, "structure_is_from": "Alexandria"}], "energy_above_that_mixture_meV_per_atom": 38}, "run_times": {"relaxation_and_ground_state": ["The learned potential PET-OMat, first guess at the structure, which DFT may not use (11 atoms): 10 s on 4 vCPUs (AMD EPYC).", "r²SCAN single point, 2 runs (11 atoms): 35 s (72 k-points, spin-polarised) and 37 s (336 k-points, light settings) on 4 vCPUs (Intel Xeon).", "r²SCAN single point, 20 runs (spin-polarised): from 11 s (11 atoms, 288 k-points, light settings) to 3.5 min (44 atoms, 160 k-points) on 16 vCPUs, summing to 14 min.", "r²SCAN relaxation, 2 runs (spin-polarised): 30 s (11 atoms, 240 k-points, 5 steps) and 33 s (22 atoms, 120 k-points, 4 steps) on 16 vCPUs.", "r²SCAN single point with band energies (11 atoms, 640 k-points, bands at 404 k-points, spin-polarised): 33 s on 16 vCPUs (AMD EPYC).", "r²SCAN single point with density of states (11 atoms, 135 k-points, 1,080-point k-mesh for the density of states, spin-polarised): 27 s on 16 vCPUs (Intel Xeon).", "r²SCAN+SOC single point with density of states (11 atoms, 135 k-points, 1,080-point k-mesh for the density of states): 73 s on 16 vCPUs (AMD EPYC).", "Together these used 4.8 vCPU-hours."]}}